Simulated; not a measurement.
{"subject": "A step of wet etching: the Si–Si bond of SiH(OH)₂–SiH₃, attacked in water by HO₂⁻, as an oxidant, with 3 further water molecules", "context": "The cluster is a free molecule that stands for one site of silicon, with no lattice to hold it. The etchant is met in the SC-1 clean. Clusters and etchants are crossed systematically, so this needn't be a workable etch, and one step's rate isn't a film's etch rate.", "cluster_smiles": "O[SiH:1](O)[SiH3:2]", "etchant_smiles": "[O-:3][OH:4]", "numbered_atoms": "1 is the centre, 2 leaves it, and 3 or an atom like it attacks, and parts from 4. Protons on N, O, S and halogens are free to move, so the names are of the starting forms.", "total_charge": -1, "method": {"search": "A learned potential (OrbMol-v2), with a correction for the solvent that we fitted to DFT, searched at random for the complexes, intermediates and saddles, with protons passing directly or by way of the other molecules. It kept only paths on which the named etchant breaks the named bond, though a water may bind the centre too, and which leave the cluster's other bonds whole. So an attack by another of the molecules, on another bond or on a capping group may be faster. Most of that search ran on a quicker network that we taught to copy the potential, which then refined the lowest. All structures are closed shells, so no path by way of radicals, or of the solid's own electrons and holes, was searched.", "structures_and_vibrations": "B3LYP-D4 in PySCF, in a C-PCM continuum of water with SMD's radii (but at least 2 Å for metals), then converged the lowest candidates, followed each saddle downhill to both its ends by relaxations in short steps, and gave the vibrations, by differences of its forces. Its basis is def2-SVP on H to F, and def2-TZVP on heavier atoms without the main groups' f functions, with diffuse functions on N, chalcogens and halogens. Every structure, vibration and energy here is from DFT or beyond. ", "energies": "Final energies are single points by PySCF, in the def2-TZVPD basis with density fitting, in SMD's continuum of water at 25 °C, with SMD18's radii for Br and I and at least 2 Å for each metal. Elements past Kr have def2's scalar-relativistic core potentials, and there is no other relativity, no spin–orbit coupling and no counterpoise correction. The second continuum is C-PCM, with 1.2 times the van der Waals radii (1.32 Å for H, and at least 2.4 Å for metals) and no surface tensions. The values in a vacuum are on the same structures. There most ions with two or more negative charges don't bind their last electrons, which only the basis holds in. CCSD(T) is a composite estimate of its basis limit in a vacuum, with ωB97M-V's solvation energy added: Hartree–Fock in quadruple zeta, MP2's correlation extrapolated from triple and quadruple zeta (both by PySCF), and Psi4's DLPNO-CCSD(T) less its local MP2 in triple zeta, with its normal cut-offs, but for a tight one on pairs and looser ones on triples. The bases are jun-cc-pV(n+d)Z for H, B to F and Al to Cl, cc-pwCVnZ for the d block, and aug-cc-pwCVnZ less its highest diffuse shell for the heavier p block, with core potentials from Cu on. The d block's outer cores and the heavier p block's d shells are correlated, and other cores are frozen. On 14 small reactions of ours, the local approximation was 0.014 eV (0.6% of their mean size) from canonical CCSD(T) on average, and at most 0.04 eV (3%), and bound every complex a little too weakly.", "charges_and_bond_orders": "Charges, Wiberg's bond orders (both in intrinsic atomic orbitals) and frontier levels are ωB97M-V's in SMD. Atoms are numbered by their lines in that point's own structure, and angles are in degrees.", "free_energies": "A free energy adds to each method's energy the zero-point and thermal terms of a rigid rotor and harmonic oscillator, with Grimme's free-rotor entropy for soft modes, at 1 mol/L. Each state is the lowest arrangement that was found for it, with no symmetry number or entropy of conformers, so values are for one bond. Changes of conformer and of hydrogen bonds, the moves of protons away from an intermediate's centre or within the reactants' and products' complexes, and a metal's uptake of water are all taken to be fast.", "barriers_and_rates": "The barrier is the largest rise in free energy along the path, from the separate reactants, their complex, or any intermediate that is reached before that rise's top. B3LYP-D4, with estimated thermal terms, judges which minima off the path are so reached. But where such a minimum seemed deep enough to raise the barrier, and its way in lay within about 30 kJ/mol of that top, ωB97M-V at 25 °C settles it for all methods. Every method's barrier is along the path that is lowest by ωB97M-V, which needn't be its own lowest. Rates are Eyring's, with no tunnelling or recrossing. The continuum is that of pure water at 25 °C at every temperature, which is a rough stand-in for a hot or concentrated bath, and its own entropy is counted in the energy. Bringing molecules together costs a gas's entropy here, so a barrier from the separate reactants probably grows too fast with temperature, by roughly 15 kJ/mol in 100 K, and these rates give no reliable activation energy."}, "known_errors": "These calculations missed their check against measurements, in every method. On 31 measured rates of molecules in water, ωB97M-V's barriers are 13 kJ/mol (17%) off on average, which is over a hundredfold in rate. It orders 49 of 53 clearly different pairs of molecules' rates rightly, but its differences are about as far off as the measured ones are large. Against 19 etch rates of Si, Ge and their compounds, each taken as one site's barrier, it's 27 kJ/mol (30%) off, and orders only 16 of 21 clear pairs rightly, so it doesn't predict selectivities. Its 22 activation energies are 30 kJ/mol (51%) too low on average. No molecule tested an oxidation, fluoride's attack on Si, or any bond of Si or Ge but Si–O, and nothing tested HfO₂, ZrO₂, a low-k film or any III–V compound but AlN. For Si–Si and Si–H bonds, ωB97M-V's barriers are 4 kJ/mol (5%) off on average against five etch rates of silicon, in baths with no oxidant. In our oxidations by peroxides, ωB97M-V is on average 14 kJ/mol (about 12% of the barrier) above CCSD(T) at 100 highest saddles whose O–O is over 1.7 Å, by up to 49, but on average level with it at 292 shorter ones. So a barrier with a long O–O is probably too high, and its choice between two mechanisms with unlike O–O lengths is unreliable. The products' complex is the lowest oxidised form that was found, which may lie further steps beyond the last saddle. In our own tests, three new searches in place of the one, with an earlier and less thorough way of following them up, moved 102 barriers by 4 kJ/mol (6%) on average, 13 of them by over 10, and by at most 26. Converging and vibrating the structures again in a triple-zeta basis on every atom moved 21 smaller cases' barriers by 1.2 kJ/mol (1.4%) on average, and by at most 4. The forces leave out the grid's response. Adding it, on a finer grid, moved 34 structures' free energies by 0.3 kJ/mol on average (0.4% of a typical barrier), and by at most 3.", "separate_reactants": {"about": "The zero of every level is the cluster alone at 1 mol/L, and the etchant together with its waters at 1 mol/L, each in the continuum. The etchant's waters are arranged as in a further search, for forms with fewer hydrogen bonds, whose softer vibrations lower the free energy. ", "cluster": {"centre": "Si2", "centre's_charge": 1.24, "centre's_neighbours": [{"atoms": "Si2–Si4", "group": "SiH₃, which leaves", "length_ang": 2.342, "bond_order": 0.96, "charge": 0.35}, {"atoms": "Si2–O1", "group": "OH", "length_ang": 1.658, "bond_order": 0.75, "charge": -0.92, "hydrogen_bonds_accepted": 0, "angle_from_the_leaving_atom": 106}, {"atoms": "Si2–O3", "group": "OH", "length_ang": 1.658, "bond_order": 0.75, "charge": -0.92, "hydrogen_bonds_accepted": 0, "angle_from_the_leaving_atom": 106}, {"atoms": "Si2–H6", "group": "H", "length_ang": 1.486, "bond_order": 0.87, "charge": -0.21, "angle_from_the_leaving_atom": 115}], "highest_filled_eV": -10.141, "lowest_empty_eV": 0.832}, "etchant_with_its_waters": {"molecules": "HO₂⁻ + 3 H₂O", "highest_filled_eV": -8.871, "imaginary_modes_counted_as_real_per_cm": ["54i"]}}, "mechanism": "oxidation in several steps", "lowest_path_found": [{"point": "the reactants' complex", "molecules": "Si₂H₅O₂⁻ + H₂O₂ + 3 H₂O", "free_energy_at_25_C_kJ_per_mol": {"ωB97M-V": -0.2, "PBE0-D3(BJ)": -6.4, "r²SCAN-D4": -9.7, "LC-ωPBE-D3(BJ)": 2.9, "CCSD(T)": 1.1, "ωB97M-V in C-PCM": -6.5}, "energy_without_thermal_terms_by_ωB97M-V_kJ_per_mol": -76.3, "centre": "Si2", "centre's_charge": 1.23, "centre's_neighbours": [{"atoms": "Si2–Si4", "group": "SiH₃, which leaves", "length_ang": 2.366, "bond_order": 0.89, "charge": 0.26}, {"atoms": "Si2–O1", "group": "OH", "length_ang": 1.674, "bond_order": 0.71, "charge": -0.94, "hydrogen_bonds_accepted": 0, "angle_from_the_leaving_atom": 108}, {"atoms": "Si2–O3", "group": "O", "length_ang": 1.61, "bond_order": 0.91, "charge": -1.03, "hydrogen_bonds_accepted": 3, "angle_from_the_leaving_atom": 111}, {"atoms": "Si2–H11", "group": "H", "length_ang": 1.494, "bond_order": 0.85, "charge": -0.22, "angle_from_the_leaving_atom": 109}]}, {"point": "saddle 1", "what": "Between the two ends of its descents, Si2–O5 forms.", "unstable_mode_per_cm": "82i", "that_mode_mostly_changes": ["Si2–O5"], "free_energy_at_25_C_kJ_per_mol": {"ωB97M-V": 25.6, "PBE0-D3(BJ)": 29.4, "r²SCAN-D4": 19.4, "LC-ωPBE-D3(BJ)": 35.8, "CCSD(T)": 32.2, "ωB97M-V in C-PCM": 19.5}, "energy_without_thermal_terms_by_ωB97M-V_kJ_per_mol": -58.3, "centre": "Si2", "centre's_charge": 1.23, "centre's_neighbours": [{"atoms": "Si2–Si4", "group": "SiH₃, which leaves", "length_ang": 2.351, "bond_order": 0.89, "charge": 0.28}, {"atoms": "Si2–O1", "group": "OH", "length_ang": 1.667, "bond_order": 0.74, "charge": -0.93, "hydrogen_bonds_accepted": 0, "angle_from_the_leaving_atom": 116}, {"atoms": "Si2–O3", "group": "OH", "length_ang": 1.677, "bond_order": 0.73, "charge": -0.93, "hydrogen_bonds_accepted": 0, "angle_from_the_leaving_atom": 117}, {"atoms": "Si2–O5", "group": "O(O)", "length_ang": 2.225, "bond_order": 0.23, "charge": -0.53, "hydrogen_bonds_accepted": 2, "angle_from_the_leaving_atom": 79}, {"atoms": "Si2–H11", "group": "H", "length_ang": 1.509, "bond_order": 0.81, "charge": -0.26, "angle_from_the_leaving_atom": 104}]}, {"point": "intermediate 1", "what": "an adduct", "molecules": "Si₂H₇O₄⁻ + 3 H₂O", "free_energy_at_25_C_kJ_per_mol": {"ωB97M-V": 8.3, "PBE0-D3(BJ)": 10.8, "r²SCAN-D4": 2.2, "LC-ωPBE-D3(BJ)": 19.5, "CCSD(T)": 12.1, "ωB97M-V in C-PCM": 0.8}, "energy_without_thermal_terms_by_ωB97M-V_kJ_per_mol": -73.0, "centre": "Si2", "centre's_charge": 1.25, "centre's_neighbours": [{"atoms": "Si2–Si4", "group": "SiH₃, which leaves", "length_ang": 2.379, "bond_order": 0.85, "charge": 0.25}, {"atoms": "Si2–O1", "group": "OH", "length_ang": 1.713, "bond_order": 0.65, "charge": -0.89, "hydrogen_bonds_accepted": 1, "angle_from_the_leaving_atom": 119}, {"atoms": "Si2–O3", "group": "OH", "length_ang": 1.772, "bond_order": 0.57, "charge": -0.96, "hydrogen_bonds_accepted": 0, "angle_from_the_leaving_atom": 92}, {"atoms": "Si2–O5", "group": "O(O)", "length_ang": 1.844, "bond_order": 0.48, "charge": -0.55, "hydrogen_bonds_accepted": 1, "angle_from_the_leaving_atom": 84}, {"atoms": "Si2–H11", "group": "H", "length_ang": 1.49, "bond_order": 0.83, "charge": -0.24, "angle_from_the_leaving_atom": 125}]}, {"point": "saddle 2", "what": "Between the two ends of its descents, Si4–O5 forms, Si2–Si4 breaks, O5–O6 breaks and H12 moves from O3 to O6.", "unstable_mode_per_cm": "395i", "that_mode_mostly_changes": ["O5–O6", "Si4–O5"], "free_energy_at_25_C_kJ_per_mol": {"ωB97M-V": 28.2, "PBE0-D3(BJ)": 22.3, "r²SCAN-D4": -5.3, "LC-ωPBE-D3(BJ)": 53.9, "CCSD(T)": 22.2, "ωB97M-V in C-PCM": 16.6}, "energy_without_thermal_terms_by_ωB97M-V_kJ_per_mol": -46.7, "centre": "Si2", "centre's_charge": 1.33, "centre's_neighbours": [{"atoms": "Si2–Si4", "group": "SiH₃, which leaves", "length_ang": 2.439, "bond_order": 0.71, "charge": 0.28}, {"atoms": "Si2–O1", "group": "OH", "length_ang": 1.688, "bond_order": 0.68, "charge": -0.9, "hydrogen_bonds_accepted": 1, "angle_from_the_leaving_atom": 118}, {"atoms": "Si2–O3", "group": "OH", "length_ang": 1.702, "bond_order": 0.66, "charge": -0.89, "hydrogen_bonds_accepted": 1, "angle_from_the_leaving_atom": 130}, {"atoms": "Si2–O5", "group": "O(O)", "length_ang": 1.755, "bond_order": 0.56, "charge": -0.59, "hydrogen_bonds_accepted": 0, "angle_from_the_leaving_atom": 74}, {"atoms": "Si2–H11", "group": "H", "length_ang": 1.523, "bond_order": 0.74, "charge": -0.28, "angle_from_the_leaving_atom": 88}], "other_changing_bonds": [{"atoms": "Si4–O5", "length_ang": 2.577, "bond_order": 0.15}, {"atoms": "O5–O6", "length_ang": 1.615, "bond_order": 0.82}]}, {"point": "the products' complex", "molecules": "Si₂H₅O₃⁻ + 4 H₂O", "free_energy_at_25_C_kJ_per_mol": {"ωB97M-V": -543.8, "PBE0-D3(BJ)": -522.9, "r²SCAN-D4": -540.5, "LC-ωPBE-D3(BJ)": -528.0, "CCSD(T)": -549.8, "ωB97M-V in C-PCM": -551.7}, "energy_without_thermal_terms_by_ωB97M-V_kJ_per_mol": -628.7, "centre": "Si2", "centre's_charge": 1.62, "centre's_neighbours": [{"atoms": "Si2–Si4", "group": "SiH₃(O), which leaves", "length_ang": 3.158, "bond_order": 0, "charge": 1.03}, {"atoms": "Si2–O1", "group": "O", "length_ang": 1.592, "bond_order": 0.96, "charge": -1.09, "hydrogen_bonds_accepted": 2}, {"atoms": "Si2–O3", "group": "O(Si)", "length_ang": 1.664, "bond_order": 0.66, "charge": -1.03, "hydrogen_bonds_accepted": 0}, {"atoms": "Si2–O5", "group": "OH", "length_ang": 1.658, "bond_order": 0.73, "charge": -0.96, "hydrogen_bonds_accepted": 0}, {"atoms": "Si2–H11", "group": "H", "length_ang": 1.483, "bond_order": 0.82, "charge": -0.25}]}], "barrier": {"at_25_C_kJ_per_mol": {"ωB97M-V": 28.4, "PBE0-D3(BJ)": 35.8, "r²SCAN-D4": 29.1, "LC-ωPBE-D3(BJ)": 53.9, "CCSD(T)": 32.2, "ωB97M-V in C-PCM": 26.0}, "range_over_the_methods_kJ_per_mol": 27.9, "that_range_as_percent_of_ωB97M-V's_barrier": 98, "by_ωB97M-V_it_runs": "from the reactants' complex to saddle 2", "its_parts_by_ωB97M-V_kJ_per_mol": {"energy_in_a_vacuum": 31.0, "the_continuum": -1.4, "zero_point_energy": -3.7, "thermal_enthalpy": -0.8, "minus_T_times_entropy": 3.3}, "the_same_rise_by_the_structures'_B3LYP-D4_kJ_per_mol": 34.0}, "rates": [{"celsius": 25, "barrier_by_ωB97M-V_kJ_per_mol": 28.4, "log10_of_the_rate_per_second_with_1_mol_per_L_of_etchant": {"ωB97M-V": 7.8, "PBE0-D3(BJ)": 6.5, "r²SCAN-D4": 7.7, "LC-ωPBE-D3(BJ)": 3.3, "CCSD(T)": 7.2, "ωB97M-V in C-PCM": 8.2}, "log10_of_the_dilute_rate_constant_from_the_separate_reactants_by_ωB97M-V_L_per_mol_s": 7.9}, {"celsius": 80, "barrier_by_ωB97M-V_kJ_per_mol": 39.7, "log10_of_the_rate_per_second_with_1_mol_per_L_of_etchant": {"ωB97M-V": 7.0, "PBE0-D3(BJ)": 6.7, "r²SCAN-D4": 8.2, "LC-ωPBE-D3(BJ)": 3.2, "CCSD(T)": 6.3, "ωB97M-V in C-PCM": 8.2}}], "net_reaction": {"about": "That bond's reaction with the neutral reagent, between separate molecules in the continuum with no explicit water, each at 1 mol/L but for water, which is pure. The path's own products may differ from these, as by taking up water. Against eight measured equilibria, ωB97M-V's net reactions are 28 kJ/mol (109%) too favourable for the four in which HF replaces a borate's OH, and 6 (47%) off on average for the rest.", "smiles": "OO + O[SiH](O)[SiH3] >> O + O[SiH](O)O[SiH3]", "free_energy_at_25_C_kJ_per_mol": {"ωB97M-V": -549.2, "PBE0-D3(BJ)": -523.3, "r²SCAN-D4": -539.3, "LC-ωPBE-D3(BJ)": -536.9, "CCSD(T)": -559.4, "ωB97M-V in C-PCM": -551.4}, "energy_without_thermal_terms_by_ωB97M-V_kJ_per_mol": -567.7}, "other_saddles_or_held_points": {"about": "These are the structures' own B3LYP-D4 energies, with no thermal terms, above the reactants' complex. None is on the paths above.", "list": [{"between": ["the reactants' complex", "an intermediate with the bond whole"], "is_a_saddle": true, "energy_kJ_per_mol": 41.3, "changing_bonds_ang": ["Si–O 2.30"]}, {"between": ["intermediate 1", "an intermediate with the bond whole"], "is_a_saddle": true, "energy_kJ_per_mol": 51.5, "changing_bonds_ang": ["Si–O 2.99", "Si–O 2.30"]}, {"between": ["the reactants' complex", "the products' complex"], "is_a_saddle": true, "energy_kJ_per_mol": 59.9, "changing_bonds_ang": ["Si–Si 2.36", "Si–O 2.46", "Si–O 2.76", "O–O 1.48"]}]}, "starts_in_the_search": 8685, "series": ["Si–SiH₃, with H or OH on the centre, in which what changes is the number of OH groups on the centre", "SiH(OH)₂–SiH₃ with each etchant"], "structures_ang": {"the separate cluster": ["O -0.580 -1.739 -0.447", "Si -0.658 -0.163 0.062", "O -0.784 -0.036 1.710", "Si 1.394 0.815 -0.506", "H -1.400 -2.255 -0.507", "H -1.851 0.473 -0.554", "H -1.647 -0.178 2.130", "H 1.439 2.221 -0.027", "H 2.509 0.057 0.121", "H 1.578 0.806 -1.981"], "the reactants' complex": ["O -2.025 1.361 -0.708", "Si -0.905 1.272 0.534", "O -0.642 -0.253 0.979", "Si 1.086 2.307 -0.215", "O -1.498 -1.099 -1.949", "O -1.603 -1.937 -0.776", "O 1.160 -1.220 -2.287", "O -1.267 -1.148 3.403", "O 1.645 -1.412 0.377", "H -1.936 0.609 -1.336", "H -1.508 2.105 1.617", "H -0.518 -1.137 -2.157", "H 2.202 2.174 0.766", "H 1.562 1.716 -1.499", "H 0.894 3.767 -0.457", "H -1.266 -1.321 -0.041", "H 1.432 -1.273 -1.332", "H 1.471 -0.351 -2.584", "H -1.023 -0.804 2.495", "H -0.444 -1.519 3.754", "H 0.805 -0.940 0.671", "H 2.378 -0.897 0.746"], "saddle 1": ["O -0.654 0.005 -1.882", "Si -1.459 0.831 -0.679", "O -2.665 0.092 0.223", "Si -0.252 2.565 0.351", "O -0.115 -0.336 0.656", "O -0.649 -0.438 2.005", "O -0.120 -2.919 -0.028", "O 1.696 -1.616 -1.743", "O 2.529 -0.242 0.566", "H 0.161 -0.513 -1.707", "H -2.400 1.556 -1.609", "H -2.318 -0.307 1.044", "H -0.151 2.390 1.833", "H 1.149 2.608 -0.162", "H -0.821 3.929 0.137", "H -0.424 0.423 2.404", "H -0.961 -3.116 -0.466", "H -0.186 -1.957 0.239", "H 2.161 -1.139 -1.020", "H 1.156 -2.279 -1.262", "H 2.790 0.679 0.415", "H 1.534 -0.214 0.684"], "intermediate 1": ["O -0.548 -1.266 -0.836", "Si -0.736 0.254 -1.605", "O -2.104 -0.250 -2.612", "Si -2.039 1.923 -0.522", "O 0.636 0.955 -0.592", "O 1.983 0.540 -0.991", "O 1.924 -1.527 2.733", "O 1.918 -2.019 -0.004", "O 0.665 0.791 2.097", "H -1.131 -1.944 -1.210", "H 0.078 0.466 -2.834", "H -2.925 -0.447 -2.136", "H -2.227 3.081 -1.450", "H -3.417 1.414 -0.239", "H -1.539 2.504 0.756", "H 0.969 -1.900 -0.249", "H 1.458 -0.665 2.574", "H 1.291 -2.070 3.225", "H 2.067 -0.368 -0.597", "H 1.937 -1.944 0.978", "H 0.641 0.872 1.104", "H 1.098 1.600 2.408"], "saddle 2": ["O -0.469 0.970 0.302", "Si 0.781 -0.159 0.401", "O 1.271 -0.710 -1.133", "Si 1.488 -0.875 2.623", "O -0.155 -1.597 0.775", "O -1.125 -2.107 -0.412", "O -2.985 -0.239 0.214", "O 1.425 1.313 -3.052", "O -0.320 2.957 -1.550", "H -1.386 0.612 0.353", "H 1.901 0.872 0.444", "H 0.732 -1.457 -1.446", "H 0.745 -1.819 3.507", "H 1.669 0.379 3.423", "H 2.863 -1.449 2.475", "H -1.205 -3.038 -0.145", "H -3.377 -0.408 1.083", "H -2.473 -1.057 -0.002", "H -0.418 2.251 -0.859", "H 1.413 0.559 -2.420", "H -1.199 3.037 -1.949", "H 0.822 1.964 -2.631"], "the products' complex": ["O -0.714 -0.132 1.724", "Si 0.544 -1.083 1.510", "O 0.243 -2.223 0.335", "Si 0.392 -2.619 -1.246", "O 1.933 -0.284 1.084", "O -0.321 1.055 -2.137", "O 1.431 2.057 -0.242", "O -0.416 2.470 1.786", "O -2.219 0.201 -0.392", "H -1.663 0.032 0.438", "H 0.913 -1.876 2.708", "H 1.816 0.559 0.573", "H 0.743 -4.057 -1.350", "H 1.453 -1.814 -1.901", "H -0.891 -2.391 -1.957", "H -0.721 1.739 -2.695", "H 0.837 1.750 -0.968", "H 0.808 2.358 0.463", "H -0.016 2.718 2.633", "H -0.529 1.466 1.828", "H -1.055 0.740 -1.546", "H -2.566 -0.666 -0.648"]}, "run_times": ["search by a learned potential (OrbMol-v2) plus a model of solvation, 3 runs (11 to 22 atoms): 52 to 1,160 s each on 16 vCPUs (AMD EPYC).", "convergence of saddles, with the descents to their ends, by B3LYP-D4 in C-PCM water, in PySCF, 5 runs (22 atoms): 367 to 584 s each on 8 vCPUs (AMD EPYC, Intel Xeon).", "relaxation of the lowest candidates by B3LYP-D4 in C-PCM water, in PySCF, 3 runs (22 atoms): 300 to 321 s each on 8 vCPUs (AMD EPYC, Intel Xeon).", "vibrations by B3LYP-D4 in C-PCM water, in PySCF, 5 runs (22 atoms): 454 to 556 s each on 16 vCPUs (AMD EPYC).", "search by a learned potential (OrbMol-v2) plus a model of solvation, 3 runs (3 to 10 atoms): 10 to 215 s each on 4 vCPUs (AMD EPYC).", "relaxation of the lowest candidates by B3LYP-D4 in C-PCM water, in PySCF, 5 runs (3 to 12 atoms): 17 to 139 s each on 4 vCPUs (AMD EPYC).", "vibrations by B3LYP-D4 in C-PCM water, in PySCF, 5 runs (3 to 12 atoms): 7 to 170 s each on 4 vCPUs (AMD EPYC).", "def2-TZVPD single points in PySCF, in four functionals in SMD water, and in ωB97M-V also in C-PCM and a vacuum, 10 runs (3 to 22 atoms): 18 to 520 s each on 4 vCPUs (AMD EPYC, Intel Xeon)."]}